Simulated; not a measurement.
{"formula": "Rb3KBr4", "space_group": "Cmmm", "property": "effective masses", "method": {"name": "r²SCAN+rVV10 without spin–orbit coupling or phonons, as the bare bands' conductivity masses, averaged over each edge's carriers at 300 K", "program": "The DFT code and BoltzTraP2 26.3.1", "known_error": "We have no test on bands as narrow as its holes', whose masses depend strongly on the functional, and whose real carriers often hop as small polarons, while in our tests the electrons' masses of 12 semiconductors were 8% off HSE06's."}, "notes": ["A carrier's mass is the harmonic mean over directions.", "The distance to the next band is the least at one k-point, among the states within 0.1 eV of the edge.", "Spin–orbit coupling splits a degenerate valence top, and can make the holes' density-of-states mass lighter.", "The remaining notes are on the crystal's structure and ground state.", "The gap of a halide in r²SCAN+rVV10 is typically 25 to 35% too narrow, by our tests."], "values": {"electron_mass_mₑ": 0.39, "electron_density_of_states_mass_mₑ": 0.38, "effective_density_of_conduction_states_at_300_K_per_cm3": 5.9e+18, "conduction_bottom_at": "Γ", "distance_to_the_next_conduction_band_eV": 1.07, "hole_mass_mₑ": 3.1, "hole_masses_by_direction_mₑ": {"along c": 3.0, "along a": 3.0, "along b": 3.2}, "hole_density_of_states_mass_mₑ": 6.4, "effective_density_of_valence_states_at_300_K_per_cm3": 4e+20, "valence_top_at": "Γ", "distance_to_the_next_valence_band_eV": 0.0}, "structure": {"cell": {"a": 9.585, "b": 13.547, "c": 4.787}, "sites": [["Rb", "2a", 0, 0, 0], ["Rb", "4f", 0.25, 0.25, 0.5], ["K", "2b", 0.5, 0, 0], ["Br", "4h", 0.2584, 0, 0.5], ["Br", "4i", 0, 0.2544, 0]], "relaxed_in": "r²SCAN+rVV10", "starting_structure": "a calculated one from the Alexandria database"}, "ground_state": {"method": "r²SCAN+rVV10", "program": "dft", "energy_above_hull_meV_per_atom": 6, "magnetic_order": "none"}, "notes_on_the_results": {"notes": ["Three bands meet at the valence top, to within 5 meV."]}, "run_times": {"this_property": ["r²SCAN+rVV10 single point with band energies, 2 runs (8 atoms, 32 k-points): 8 s (bands at 21 k-points) and 12 s (bands at 42 k-points) on 4 vCPUs (AMD EPYC).", "r²SCAN+rVV10 single point with band energies, 4 runs (8 atoms, 32 k-points): from 6 s (bands at 210 k-points) to 12 s (bands at 320 k-points) on 16 vCPUs (AMD EPYC), summing to 34 s.", "BoltzTraP2, band interpolation and Boltzmann transport (8 atoms, 10 bands, 501 irreducible k-points): 15 s on 4 vCPUs (Intel Xeon).", "Together these used 11 vCPU-minutes."]}}